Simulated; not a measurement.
{"formula": "Fe3Co3Si2", "space_group": "Pmmm", "property": "Bader charges", "method": {"name": "r²SCAN, with Bader's analysis of the density", "program": "our DFT code", "known_error": "In our tests on over 100 crystals, our DFT code's and VASP's mean charges of an element differed by 0.01 e in the median, and by about 0.3 e at most, in perchlorates, where our DFT code's match a calculation with all the electrons."}, "notes": ["Sites are numbered by element in the order of the structure's list, and are given only where an element's atoms differ by 0.05 e or more.", "A Bader charge is not an oxidation state: in a salt it's usually smaller, and in an alloy it also counts how the atoms share the space.", "Our own script averages the atoms' charges, and gives any maximum of the density on a bond between two like atoms of a non-metal or metalloid to those atoms.", "Electrons between the atoms, as in an electride, count as an atom's unless the density has a maximum there.", "The remaining notes are on the crystal's structure and ground state.", "r²SCAN puts the magnetic metals Cr, Fe and Co too low in energy beside many of their compounds, so one that has been made can seem unstable, most of all where that element is among its competing phases.", "r²SCAN can give a metal moments that are too large, or that the real one lacks, and can choose the wrong order."], "caution": "The crystal's structure or ground state is in some doubt; see the notes after the results.", "structure": {"cell": {"a": 3.926, "b": 3.915, "c": 5.682}, "sites": [["Fe", "1a", 0, 0, 0], ["Fe", "2s", 0.5, 0, 0.2488], ["Co", "1c", 0, 0, 0.5], ["Co", "1f", 0.5, 0.5, 0], ["Co", "1h", 0.5, 0.5, 0.5], ["Si", "2r", 0, 0.5, 0.2487]], "relaxed_in": "r²SCAN", "starting_structure": "a calculated one from the Alexandria database"}, "values": {"mean_charges_e": {"Fe": 0.21, "Co": -0.31, "Si": 0.16}, "charges_of_unlike_sites_e": {"Fe1": -0.14, "Fe2": 0.38}, "mean_basin_volumes_Å3": {"Fe": 10.2, "Co": 11.2, "Si": 11.6}}, "ground_state": {"method": "r²SCAN", "program": "our DFT code", "energy_above_hull_meV_per_atom": 65, "magnetic_order": "ferromagnetic"}, "notes_on_the_results": {"notes": ["The remaining notes are on the crystal's structure and ground state.", "The crystal lies 65 meV per atom above another structure of this formula, one from the Materials Project in space group R3m."]}, "run_times": {"this_property": ["Our DFT code, r²SCAN single point with Bader charges (8 atoms, 972 k-points, spin-polarised): 46 s on 16 vCPUs (AMD EPYC)."]}}